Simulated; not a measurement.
{"formula": "C19H15N3O", "space_group": "P-1", "property": "spin–orbit splittings at the band edges", "method": {"name": "r²SCAN with spin–orbit coupling", "program": "dft", "known_error": "In our tests on 11 semiconductors with no atom heavier than tellurium, r²SCAN's split-off energies were typically 5% under the measured ones (in Carrier and Wei, arXiv:cond-mat/0403409), while its gaps are usually too narrow, and its spin splittings have had only one test against measurement (Sakano et al., arXiv:1205.3005)."}, "notes": ["The bands, and so the gap, were made self-consistent with spin–orbit coupling, with no atom moved.", "The crystal has an inversion, which with time reversal keeps every level twofold, so no band's spins are split.", "Coordinates of k are in the reciprocal axes of the conventional cell.", "The remaining notes are on the crystal's structure and ground state.", "In a crystal of molecules, the gap in r²SCAN+rVV10 was typically 35 to 45% narrower than by G₀W₀ in our tests."], "values": {"r²SCAN_gap_without_the_coupling_eV": 3.11, "r²SCAN_gap_with_the_coupling_eV": 3.11, "valence_top_at": "zone-boundary point k = (0.5, 0.5, 0.5)", "conduction_bottom_at": "zone-boundary point k = (0.5, 0.5, 0)", "valence_spin_splitting_meV": 0, "valence_spin_splitting_coefficient_α_eV_Å": 0, "conduction_spin_splitting_meV": 0, "conduction_spin_splitting_coefficient_α_eV_Å": 0}, "structure": {"cell": {"a": 7.24, "b": 7.704, "c": 12.844, "alpha": 81.6, "beta": 86.58, "gamma": 83.24}, "sites": [["C", "2i", 0.0623, 0.3084, 0.2834], ["C", "2i", 0.1549, 0.0687, 0.1708], ["C", "2i", 0.1894, 0.3257, 0.027], ["C", "2i", 0.2019, 0.1438, 0.0593], ["C", "2i", 0.2074, 0.168, 0.262], ["C", "2i", 0.2315, 0.1842, 0.5989], ["C", "2i", 0.2159, 0.7658, 0.131], ["C", "2i", 0.2389, 0.3923, 0.9242], ["C", "2i", 0.2318, 0.0136, 0.3504], ["C", "2i", 0.247, 0.0174, 0.4573], ["C", "2i", 0.258, 0.0265, 0.987], ["C", "2i", 0.2591, 0.8567, 0.3063], ["C", "2i", 0.2983, 0.2767, 0.8523], ["C", "2i", 0.2782, 0.829, 0.0174], ["C", "2i", 0.2831, 0.856, 0.5224], ["C", "2i", 0.3051, 0.0962, 0.8834], ["C", "2i", 0.2952, 0.6954, 0.3705], ["C", "2i", 0.3056, 0.7, 0.478], ["C", "2i", 0.3851, 0.2443, 0.2395], ["H", "2i", 0.0026, 0.0634, 0.1828], ["H", "2i", 0.0674, 0.7465, 0.1369], ["H", "2i", 0.1276, 0.1069, 0.6429], ["H", "2i", 0.1417, 0.4165, 0.0827], ["H", "2i", 0.1976, 0.322, 0.6091], ["H", "2i", 0.1988, 0.7707, 0.9642], ["H", "2i", 0.2338, 0.5329, 0.8991], ["H", "2i", 0.2938, 0.85, 0.6064], ["H", "2i", 0.2952, 0.6398, 0.1589], ["H", "2i", 0.3384, 0.3293, 0.7723], ["H", "2i", 0.3135, 0.5714, 0.3391], ["H", "2i", 0.332, 0.5767, 0.5302], ["H", "2i", 0.3516, 0.0056, 0.8276], ["H", "2i", 0.3707, 0.135, 0.6263], ["H", "2i", 0.424, 0.7796, 0.0034], ["O", "2i", 0.2245, 0.1779, 0.4888], ["N", "2i", 0.052, 0.5797, 0.7014], ["N", "2i", 0.2521, 0.893, 0.1979], ["N", "2i", 0.4725, 0.7006, 0.7744]], "relaxed_in": "r²SCAN+rVV10", "starting_structure": "a measured one from the Crystallography Open Database"}, "ground_state": {"method": "r²SCAN+rVV10", "program": "dft", "energy_above_hull_meV_per_atom": 254, "magnetic_order": "none"}, "notes_on_the_results": {"notes": ["Without the coupling, neither edge is a threefold level that lies clear of the other bands, so no split-off energy is given.", "The remaining notes are on the crystal's structure and ground state.", "Its volume ends 8% smaller than in the measured structure from which it began. The calculation leaves out thermal and zero-point expansion."]}, "run_times": {"this_property": ["r²SCAN single point, 2 runs (76 atoms): 7 s (18 k-points) and 16 s (60 k-points) on 16 vCPUs (AMD EPYC).", "r²SCAN single point with band energies, 3 runs (76 atoms, 18 k-points): from 12 s (bands at 29 k-points) to 22 s (bands at 96 k-points) on 16 vCPUs (AMD EPYC), summing to 53 s.", "r²SCAN+SOC single point with band energies (76 atoms, 18 k-points, with a search for the band edges over many further k-points): 28 s on 16 vCPUs (AMD EPYC).", "Together these used 28 vCPU-minutes."]}}